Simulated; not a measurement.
{"formula": "CsCoNpSe3", "space_group": "Cmcm", "property": "Mössbauer parameters", "of": {"nucleus": "237Np"}, "method": {"name": "r²SCAN+rVV10", "program": "dft", "known_error": "In our tests its isomer shifts missed 6 measured ones by 6 mm/s on average, of a range of 92."}, "notes": ["The parameters are for atoms at rest. They are calculated with harder PAW data than usual. Velocities are for the γ ray of 59.54 keV. The coupling is eQVzz, for the ground level's tabulated quadrupole moment Q of +3886 mb (Stone, IAEA, INDC(NDS)-0833, 2021).", "The isomer shift is against NpAl₂, from the density at the nucleus by a straight line that is fitted to the measured shifts of 6 sites. So few sites, of which only one is in a metal, make the known error itself unsure. The one of Np(VI) was missed by 16 mm/s when it was left out of the fit. We haven't compared this nucleus's calculated couplings with measured ones.", "Spin–orbit coupling is left out, which can move the gradients at and beside Np. In our tests it moved some heavy elements' by next to nothing, and Bi's in Bi₂Se₃ by over half.", "The gradients are those of the magnetic state, whose order, uneven filling of the orbitals or slight distortion can give a site a gradient or an asymmetry that the structure's symmetry forbids.", "The remaining notes are on the crystal's structure and ground state.", "A partly filled 5f shell has several states in r²SCAN, and a calculation can end in one that is up to 0.1 eV per atom above the lowest, with another gap and another ranking of the magnetic orders.", "The ground state's moments on neptunium are the spins alone, without the orbital moments that spin–orbit coupling brings. The real moments on neptunium, and their order, may be quite different, or they may vanish.", "r²SCAN puts the filled 5f levels of neptunium too high and the empty ones too low, so the real gap may be much wider than r²SCAN's.", "r²SCAN+rVV10 can choose the wrong magnetic order, or give one to a crystal that really has none."], "caution": "The crystal's structure or ground state is in some doubt; see the notes after the results.", "values": {"sites": {"Np": {"isomer_shift_mm_per_s": 8, "quadrupole_coupling_mm_per_s": null}}}, "structure": {"cell": {"a": 4.096, "b": 15.846, "c": 10.756}, "sites": [["Cs", "4c", 0, 0.2629, 0.25], ["Co", "4c", 0, 0.5395, 0.25], ["Np", "4a", 0, 0, 0], ["Se", "4c", 0, 0.947, 0.25], ["Se", "8f", 0, 0.3802, 0.5604]], "relaxed_in": "r²SCAN+rVV10", "starting_structure": "a calculated one from the Open Quantum Materials Database"}, "ground_state": {"method": "r²SCAN+rVV10", "program": "dft", "energy_above_hull_meV_per_atom": 0, "magnetic_order": "antiferromagnetic"}, "notes_on_the_results": {"notes": ["At Np the calculation gives a quadrupole coupling eQVzz of +17.11 mm/s, from Vzz = +8.75 at 35° to its shortest bond (to Se) and η = 0.36, with Vzz in 10²¹ V/m².", "No quadrupole coupling is given as a value, since the f shell may be partly filled, and this calculation can't be relied on for which of its orbitals are filled.", "No hyperfine field is given, since at Np it usually comes mostly from the 5f electrons' orbital moment, which needs spin–orbit coupling.", "The remaining notes are on the crystal's structure and ground state.", "In its magnetic order, a distortion strains the crystal by up to 0.5% and shifts atoms by up to 0.02 Å, which is averaged out in the structure that is given.", "The ground state's band edges weren't searched for again with spin–orbit coupling, so its gap with that may be too wide."]}, "run_times": {"this_property": ["r²SCAN+rVV10 single point with electric field gradients, with its SCF unconverged (24 atoms, 72 k-points, spin-polarised, 800 eV cutoff): 37 min on 32 vCPUs (Intel Xeon).", "r²SCAN+rVV10 single point with electric field gradients (24 atoms, 72 k-points, spin-polarised, 800 eV cutoff): 29 min on 32 vCPUs (Intel Xeon).", "Together these used 35 vCPU-hours."]}}